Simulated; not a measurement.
{"formula": "WS2", "space_group": "P6_3/mmc", "property": "point defect", "of": {"defect": "W on S's site"}, "method": {"name": "r²SCAN+rVV10 supercell at one k-point, searched from several starting structures in PBEsol, corrected for its size, and set against HSE06's band edges, with the energies of the states that are stable or nearly so from a larger supercell of 114 atoms", "program": "VASP 6.6.1, with our DFT code for the band edges and the permittivity, our DFT code for the search for higher spins, and pydefect 0.10.1 for the correction", "known_error": "This sort of defect wasn't checked systematically, but donors' levels deeper than 0.1 eV were 0.4 eV from measured ones on average, and anion vacancies' 0.6 eV; formation energies were 0.5 eV off for Schottky and Frenkel pairs, nearly all in halides, and a like calculation of neutral oxygen vacancies was 0.8 eV off; those tests had no larger supercell."}, "notes": ["Charges from +2 to −4 were calculated, in a supercell of 54 atoms whose images lie 9.5 Å apart. There, at one mean-value k-point, away from Γ, VASP relaxed 27 defect structures with PBEsol, and then, with r²SCAN+rVV10, the best at each charge that the defect held. A relaxation stops, often at its first step in the second functional, once it is predicted to gain under 4 meV more in the first or 8 meV in the second, and that gain is counted. One that runs out of steps may have up to 50 meV left. The size correction (after Kumagai and Oba) uses a static permittivity of 5.4 to 13.3 by axis.", "Where W has a partly filled d or f shell, its levels are less sure, since r²SCAN misplaces such a shell.", "The remaining notes are on the crystal's structure and ground state.", "The gap in r²SCAN+rVV10 is typically 20 to 30% too narrow, by our tests."], "structure": {"cell": {"a": 3.17, "c": 12.492}, "sites": [["W", "2c", "1/3", "2/3", 0.25], ["S", "4f", "1/3", "2/3", 0.6249]], "relaxed_in": "r²SCAN+rVV10", "starting_structure": "a measured one from the Crystallography Open Database"}, "values": {"host_band_gap_eV": 1.58, "stable_charges": [1, 0, -1], "further_charges_may_be_stable": true, "transition_levels": [{"charges": "+1/0", "above_valence_band_eV": 0.59, "below_conduction_band_eV": 0.98}, {"charges": "0/-1", "above_valence_band_eV": 1.23, "below_conduction_band_eV": 0.35}], "formation_energy_with_fermi_level_at_valence_band_top_eV": {"+1": 4.33, "0": 4.93, "-1": 6.16}, "formation_energy_with_fermi_level_in_mid_gap_eV": 4.93, "growth_for_these_energies": {"favours_the_defect": "most", "chemical_potentials_from_elements_at_0_K_eV": {"W": 0.0, "S": -1.38}, "in_equilibrium_with": ["elemental W"]}, "opposite_growth": {"chemical_potentials_from_elements_at_0_K_eV": {"W": -2.75, "S": 0.0}, "in_equilibrium_with": ["elemental S"], "adds_to_formation_energy_eV": 4.12}, "unpaired_electrons": {"+1": 1, "0": null, "-1": 3}, "capture_of_a_carrier": {"charge_before": 1, "captures": "electron", "zero_phonon_line_eV": 0.98, "relaxation_energy_eV": 0.11, "mean_phonon_energy_meV": 19, "huang_rhys_factor": null, "classical_barrier_to_nonradiative_capture_eV": null, "emission_peak_if_radiative_eV": 0.87, "emission_width_at_300_K_eV": 0.18}}, "ground_state": {"method": "r²SCAN+rVV10", "program": "our DFT code", "energy_above_hull_meV_per_atom": 0, "magnetic_order": "none"}, "notes_on_the_results": {"notes": ["Aligned by the mean electrostatic potential, HSE06's valence-band top lies 0.23 eV below r²SCAN+rVV10's, and its conduction-band bottom 0.20 eV above r²SCAN+rVV10's, whose gap is 1.15 eV with the supercell's settings. These values leave out spin–orbit coupling, which narrows the ground state's gap by 0.05 eV. Unless it is said below, a deep level stays put while those edges move, so its depth changes by that edge's shift.", "With r²SCAN+rVV10, VASP also relaxed the states that are stable or nearly so in a larger supercell, of 114 atoms whose images lie 13.8 Å apart, and corrected them likewise. That changed their energies by +0.20 eV at +2, +0.06 eV at +1, −0.11 eV at 0, −0.28 eV at −1, +0.32 eV at −2, +0.53 eV at −3 and +0.93 eV at −4. The results include those changes, while the structures, the relaxation that follows a capture and any other state's energy are the first cell's. Counting from the valence-band top, the first cell alone gave (+1/0) at 0.76 eV; (0/−1) at 1.40 eV; (−1/−4) at 1.57 eV. A still larger cell might move (+1/0), (0/−1) and the formation energy by up to as much again, either way.", "At a charge of 0, with two unpaired electrons and 69% of the atoms' spin on one W, it has 3 W at 2.51 to 2.87 Å and 3 S at 2.69 to 2.75 Å, where S had 3 W at 2.41 Å, and lies 0.8 Å off the site. At a charge of −1, with three unpaired electrons and 70% of the atoms' spin on one W, it has 3 W at 2.73 to 2.78 Å and 9 S at 2.98 to 3.25 Å, where S had 3 W at 2.41 Å and 6 S at 3.17 Å, and lies 0.6 Å off the site. At a charge of +1, with one unpaired electron and 71% of the atoms' spin on one W, it has 3 W at 2.51 to 2.97 Å and 3 S at 2.55 to 2.66 Å, where S had 3 W at 2.41 Å, and lies 0.9 Å off the site.", "Where a closed shell's last filled and first empty orbitals lay close in energy and were at least partly localised, our DFT code relaxed it in r²SCAN+rVV10 both without spin and as a triplet, in the first supercell. For the charge of +2, where they lay 0.49 eV apart, the triplet was then relaxed in VASP too, and there it lies 0.17 eV lower than the closed shell, and so takes its place. For the charge of 0, where they lay 0.71 eV apart, the triplet was then relaxed in VASP too, and there it lies 0.14 eV lower than the closed shell, and so takes its place. So the spin at 0 is unsure in r²SCAN+rVV10. For the charge of −2, where they lay 0.29 eV apart, the triplet was then relaxed in VASP too, and there it puts an electron into the conduction band, and so isn't counted as a state of the defect; its total energy is 0.69 eV lower than the closed shell's. With the true, wider gap the defect might hold such a triplet, so the spin at −2 is unsure in r²SCAN+rVV10. For the charge of −4, where they lay 0.52 eV apart, the triplet puts an electron into the conduction band, and so isn't counted as a state of the defect; its total energy is 0.29 eV higher than the closed shell's. The spins' order may differ in the larger supercell, where they weren't compared. No state with opposed spins and no net moment was sought.", "For the charge of −2 the higher spin is passed over only for how its spread carriers are counted. With the true, wider gap the defect might hold them otherwise than in r²SCAN+rVV10, and that spin might then be the lower. So the energy at a charge of −2 turns on that, and isn't settled.", "At a charge of +1 the defect can capture an electron from the conduction-band bottom, which frees 0.98 eV. The atoms then move, and give 0.11 eV to phonons, so the emission peaks at 0.87 eV. By the forces that set off that motion, the phonons' mean energy is 19 meV. That makes the band 0.11 eV wide at half its height in the cold, and 0.18 eV at 300 K. The classical barrier to capture and the Huang–Rhys factor are too sensitive to the small forces that were left on the initial structure to be given. Any error in HSE06's gap passes into these energies. Stiff modes rule the phonons' mean energy, so a Huang–Rhys factor made from it would be a lower bound. In our tests in GaN, this method's emission peaks were 0.15 to 0.9 eV too low.", "This method gives each carrier all of its band edge's move from r²SCAN to HSE06, or none of it, though a carrier may really take a part. Carriers that several atoms near the defect share, or that spread widely only in the larger supercell, are given none, which may leave the calculated state too low at a charge of +2, −2, −3 and −4. So the energy at a charge of +2, −2, −3 or −4 turns on that, and isn't settled.", "These numbers aren't settled, and are only for information. With the Fermi level at the valence-band top, the formation energy came out at 4.81 eV at a charge of +2, 8.86 eV at −2, 10.33 eV at −3 and 12.08 eV at −4.", "Each charge's spin was chosen in PBEsol, unless a triplet was run as above, and at a k-point that splits degenerate levels, so a higher one may be the true one. An electron that might trap itself beside it wasn't sought. Only the nearest neighbours are listed, so longer bonds may be left out."]}, "run_times": {"this_property": ["Our DFT code, r²SCAN single point, 2 runs (6 atoms): 5 s (98 k-points) and 5 s (432 k-points) on 4 vCPUs (AMD EPYC).", "Our DFT code, r²SCAN single point with band energies, 4 runs (6 atoms): from 4 s (98 k-points, bands at 7 k-points) to 5 s (98 k-points, bands at 21 k-points) on 4 vCPUs (AMD EPYC), summing to 18 s.", "Our DFT code, HSE06 single point with band energies (6 atoms, 243 k-points, bands at 4 k-points): 33 s on 16 vCPUs (AMD EPYC).", "Our DFT code, r²SCAN DFPT Γ-point phonons, permittivity and Born charges with their ground state (6 atoms, 243 k-points, 243-point k-mesh for the density and further k-points of its own for the field's response): 18 s on 16 vCPUs (AMD EPYC).", "pydefect, finite-size charge corrections, 42 runs: 2 to 5 s each on 4 vCPUs, summing to 1.9 min.", "Our DFT code, r²SCAN+rVV10 relaxation of a supercell's atoms, to compare its spins, 8 runs (54 atoms, 1 k-point): from 28 s (1 step) to 30 min (spin-polarised, 19 steps) on 4 vCPUs (Intel Xeon), summing to 46 min.", "Its runs, timed or not, include those on the perfect crystal, and any on an element, but not those behind its hull of competing phases."]}}